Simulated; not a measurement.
{"material": "amorphous Fe₇₆Si₁₃B₉Nb₂", "nominal_atomic_percent": {"B": 9.0, "Fe": 76.0, "Nb": 2.0, "Si": 13.0}, "how_its_cells_were_made": "The learned potential PET-OMat-S 1.0 cooled 4 melts of about 100 atoms (starting temperature 2500 to 2700 K) at 69 to 230 K/ps, with its pressure corrected to DFT's, to 45% of their starting temperature, and then to 300 K in a few ps. VASP, in r²SCAN at one k-point, with collinear spin from a ferromagnetic start, then relaxed each glass's atoms and volume at 0 K. So fast a quench leaves more disorder than a real glass has, and the composition may really crystallise or unmix.", "cell": "Number 4 of 4. One cell's values scatter about the glass's.", "atoms_in_the_cell": {"B": 10, "Fe": 77, "Nb": 2, "Si": 13}, "structure": {"method": "A learned potential's quench, relaxed in r²SCAN by VASP.", "cubic_cell_side_angstrom": 10.503, "positions_angstrom": {"B": [[4.98, 0.26, 10.0], [3.54, 7.42, 3.68], [1.1, 0.79, 5.62], [0.35, 3.17, 4.11], [1.08, 5.16, 8.6], [10.01, 3.49, 10.5], [2.35, 4.38, 1.5], [9.98, 1.19, 8.58], [6.6, 1.13, 7.34], [3.18, 2.12, 3.59]], "Fe": [[9.47, 1.22, 4.78], [10.38, 5.07, 4.72], [3.27, 10.23, 8.53], [8.47, 2.08, 10.09], [1.79, 6.35, 3.96], [0.69, 1.63, 10.21], [8.29, 4.22, 5.89], [5.59, 4.67, 8.56], [7.05, 10.44, 0.17], [4.27, 1.75, 7.32], [6.0, 5.58, 5.98], [2.7, 8.21, 1.83], [0.52, 9.72, 8.92], [0.02, 2.9, 6.17], [6.98, 2.47, 2.11], [6.34, 5.61, 1.89], [5.68, 10.07, 8.14], [0.5, 5.59, 1.88], [0.34, 3.17, 1.95], [5.26, 7.05, 7.86], [2.15, 3.94, 3.46], [9.12, 8.3, 7.34], [4.91, 1.82, 0.83], [4.08, 4.38, 6.76], [9.02, 8.05, 9.8], [8.37, 5.45, 3.37], [6.43, 4.18, 4.01], [3.95, 4.06, 0.02], [9.92, 5.6, 9.96], [10.31, 3.35, 8.46], [1.55, 1.24, 7.63], [2.25, 3.42, 8.0], [7.98, 4.07, 8.74], [1.0, 10.22, 1.45], [4.62, 2.89, 4.95], [4.76, 6.34, 10.41], [1.16, 1.39, 3.62], [8.5, 4.2, 1.14], [3.06, 0.06, 0.38], [7.26, 6.04, 10.01], [3.01, 7.86, 8.01], [10.09, 7.41, 3.36], [0.34, 7.85, 0.8], [6.9, 8.11, 0.78], [10.03, 0.13, 6.8], [6.48, 8.26, 5.81], [1.51, 3.92, 10.25], [6.06, 1.97, 9.13], [2.53, 2.24, 1.48], [3.65, 7.05, 5.84], [2.28, 2.85, 5.59], [9.89, 5.55, 7.26], [4.75, 9.14, 4.01], [5.17, 10.03, 1.65], [3.52, 5.9, 2.15], [1.47, 9.3, 6.76], [9.22, 1.26, 1.88], [1.72, 5.26, 6.41], [4.47, 3.69, 2.47], [4.19, 9.31, 6.39], [8.85, 9.04, 1.77], [3.19, 0.67, 5.18], [7.66, 6.32, 7.67], [5.61, 0.53, 5.61], [5.15, 1.3, 3.3], [2.11, 6.21, 0.06], [8.19, 10.46, 8.51], [8.93, 3.12, 3.43], [6.3, 3.13, 6.76], [8.44, 2.08, 7.32], [7.41, 7.73, 3.27], [5.5, 6.62, 3.98], [3.15, 5.58, 8.51], [3.12, 0.21, 2.7], [4.77, 8.7, 10.03], [9.25, 8.89, 5.04], [0.73, 7.25, 8.52]], "Nb": [[1.88, 9.01, 4.3], [7.33, 10.32, 3.42]], "Si": [[0.46, 7.3, 5.83], [9.5, 10.37, 0.01], [6.37, 3.8, 0.18], [3.13, 1.98, 9.58], [7.79, 10.33, 6.13], [10.16, 10.04, 3.32], [3.82, 5.09, 4.52], [2.24, 8.57, 10.06], [8.73, 6.65, 1.37], [8.39, 6.66, 5.4], [6.96, 8.31, 8.88], [7.18, 2.13, 4.76], [5.03, 7.71, 2.01]]}}, "density": {"method": "The volume that VASP's r²SCAN gave after the learned potential's quench.", "known_error": "Against 31 measured amorphous metals it was 3% high on average, and its root-mean-square error in a change was 9%.", "g_per_cm3": 7.11}}